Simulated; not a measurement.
{"material": "amorphous Sn₇₈Al₂₂ oxide", "family": "amorphous oxide semiconductors", "design": {"base": "Sn", "second": "Al", "second_percent": 22, "third": null, "third_percent": 0, "fourth": null, "fourth_percent": 0}, "nominal_atomic_percent": {"Al": 7.61, "O": 65.4, "Sn": 26.99}, "method": "One cell of this glass, which learned potentials quenched from the melt and DFT then relaxed. One cell's values scatter about the glass's. Springs kept the hot anions from pairing. So fast a quench leaves more disorder than a real glass has, and the composition may really crystallise or unmix. VASP then calculated the cells in r²SCAN+rVV10 at one k-point, without spin. A learned potential proposes how the ions follow a strain or a field, and directions in which it slides are pinned. That can leave one cell's modulus a fifth too high. The moduli are Voigt's averages, an upper bound. Neighbours are counted within 1.32 times the cation's usual distance to its three nearest anions, and their means are over the cations. The mean bond length averages each kind of bond's median. The formation energy is from the elements' crystals and molecules, with no correction. The electrons' responses are plain r²SCAN's. The spectrum is of independent electrons on a finer mesh, with the empty bands raised by HSE06's shift. Tauc's line is fitted where α is 30,000 to 200,000 per cm, and no gap is given where it ends well below the cells' lowest transitions. The index is at 633 nm, from ε∞ in a finite field, with that spectrum's dispersion.", "check_against_measurements": {"summary": "Against measurements on dense films and bulk glasses of oxides and oxynitrides, this method's mean error, and its root-mean-square error in a change, were: density 1% low and 5% (45 cases); Young's modulus 18% low and 21% (29 cases); index 1% high and 3% (34 cases); dielectric constant κ 3% low and 37% (76 cases); Tauc gap 13% low and 23% (31 cases, and 1 with no value). Over amorphous materials of all sorts, they were 1% high and 2% for 50 bond lengths, and 1% high and 13% for 53 coordination numbers. No formation energy or thermal conductivity was compared.", "properties": {"density": {"bar": "met", "least_change_taken_as_resolved": "12%"}, "Young's modulus": {"bar": "missed, with an error in a change of 21% (23% among films), against a bar of 11% and 64% for predicting no change", "least_change_taken_as_resolved": "26%"}, "refractive index": {"bar": "missed, with an error in a change of 4.1% among films, against a bar of 3.5% and 19% for predicting no change", "least_change_taken_as_resolved": "7%"}, "dielectric constant κ": {"bar": "missed, with an error in a change of 37% (45% among films), against a bar of 15% and 90% for predicting no change", "least_change_taken_as_resolved": "57%"}, "mean bond length": {"bar": "missed, with an error in a change of 2.7% among films, against a bar of 2% and 22% for predicting no change", "least_change_taken_as_resolved": "4%"}, "mean coordination number": {"bar": "missed, with an error in a change of 13% (15% among films), against a bar of 10% and 69% for predicting no change", "least_change_taken_as_resolved": "17%"}}}, "atoms_in_the_cell": {"Al": 8, "O": 68, "Sn": 28}, "density_g_per_cm3": 5.96, "youngs_modulus_gpa": 139.236, "mean_coordination": 5.556, "mean_bond_length_angstrom": 2.012, "formation_energy_ev_per_atom": -2.025, "bulk_modulus_gpa": 118.081, "shear_modulus_gpa": 53.41, "failures": [], "structure_from_the_learned_potential": {"cubic_cell_side_angstrom": 10.903, "positions_angstrom": {"Al": [[0.051, 1.644, 6.244], [2.92, 8.577, 9.657], [6.564, 2.688, 7.343], [9.761, 1.033, 0.77], [4.908, 4.041, 3.829], [9.209, 0.875, 8.527], [5.34, 7.531, 9.25], [7.504, 8.997, 7.696]], "O": [[5.579, 2.461, 3.542], [8.938, 4.087, 7.059], [5.637, 5.373, 2.751], [0.219, 6.388, 1.976], [5.853, 2.406, 0.602], [10.814, 2.934, 4.98], [7.184, 2.334, 5.726], [8.318, 5.633, 1.191], [8.997, 9.804, 5.094], [9.431, 10.624, 2.03], [3.091, 1.276, 8.517], [5.529, 10.87, 9.695], [7.49, 1.826, 8.584], [3.422, 5.159, 0.476], [0.902, 3.594, 2.236], [3.973, 10.595, 2.995], [5.01, 1.891, 7.062], [3.848, 6.503, 8.86], [9.335, 1.286, 6.752], [2.495, 8.942, 4.538], [1.84, 3.384, 10.263], [3.307, 3.998, 3.025], [4.961, 8.116, 5.411], [7.001, 8.331, 9.262], [6.549, 10.323, 6.89], [8.93, 1.343, 4.125], [0.08, 0.124, 8.636], [0.657, 0.172, 5.464], [8.157, 7.639, 3.594], [4.317, 8.13, 10.72], [2.699, 2.078, 4.928], [8.77, 0.464, 10.326], [1.918, 8.832, 8.116], [8.781, 8.274, 0.869], [3.58, 10.575, 6.247], [7.37, 5.061, 5.055], [1.92, 4.273, 6.033], [1.214, 8.842, 1.488], [2.5, 10.18, 10.311], [0.14, 7.999, 6.494], [6.034, 8.092, 2.142], [10.592, 5.187, 10.638], [1.131, 2.315, 7.424], [1.253, 0.332, 2.978], [6.23, 4.352, 7.643], [1.454, 5.971, 4.255], [3.295, 1.521, 1.34], [10.188, 2.44, 9.24], [9.963, 5.887, 5.509], [0.717, 5.384, 8.231], [3.533, 7.478, 2.618], [6.615, 10.191, 3.837], [10.783, 8.635, 3.779], [0.612, 1.003, 0.363], [8.948, 9.925, 7.987], [9.042, 4.38, 3.292], [10.056, 7.901, 9.584], [9.26, 2.64, 1.087], [6.654, 10.865, 1.293], [2.851, 6.655, 6.491], [5.922, 6.832, 7.541], [4.492, 4.308, 5.506], [8.173, 7.659, 6.687], [8.443, 5.701, 8.971], [4.362, 8.947, 8.28], [6.076, 6.33, 10.583], [1.803, 7.18, 10.264], [3.444, 4.139, 8.202]], "Sn": [[7.718, 9.363, 2.213], [2.672, 3.423, 1.196], [7.979, 6.97, 10.473], [10.009, 4.397, 1.498], [4.866, 8.833, 3.629], [4.714, 0.091, 7.959], [2.374, 5.324, 9.542], [0.087, 7.491, 0.356], [3.085, 2.685, 6.879], [3.296, 8.569, 6.514], [5.268, 1.212, 2.113], [7.649, 0.365, 5.418], [6.881, 1.139, 10.414], [8.819, 3.371, 5.042], [2.523, 0.117, 4.572], [0.926, 6.028, 6.287], [1.525, 7.62, 3.143], [4.726, 6.665, 1.164], [7.614, 5.723, 7.04], [1.594, 3.857, 4.147], [9.486, 7.819, 5.139], [9.97, 4.355, 8.856], [10.336, 10.7, 3.836], [4.501, 5.487, 7.111], [2.039, 10.72, 1.193], [7.576, 5.793, 3.108], [10.813, 9.108, 8.155], [1.269, 1.552, 9.343]]}}, "structure_relaxed_by_dft": {"cubic_cell_side_angstrom": 10.884, "positions_angstrom": {"Al": [[0.062, 1.641, 6.24], [2.911, 8.552, 9.639], [6.555, 2.688, 7.333], [9.746, 1.023, 0.763], [4.909, 4.029, 3.834], [9.193, 0.874, 8.509], [5.328, 7.531, 9.233], [7.484, 8.989, 7.678]], "O": [[5.571, 2.437, 3.557], [8.921, 4.071, 7.043], [5.623, 5.349, 2.74], [0.225, 6.368, 1.967], [5.849, 2.425, 0.616], [10.807, 2.917, 4.964], [7.171, 2.34, 5.714], [8.296, 5.621, 1.179], [8.972, 9.792, 5.076], [9.42, 10.6, 2.023], [3.096, 1.272, 8.52], [5.538, 10.864, 9.691], [7.481, 1.828, 8.571], [3.409, 5.154, 0.479], [0.897, 3.576, 2.23], [3.961, 10.563, 2.973], [5.003, 1.892, 7.053], [3.823, 6.517, 8.843], [9.323, 1.286, 6.736], [2.479, 8.924, 4.54], [1.831, 3.374, 10.247], [3.31, 3.982, 3.022], [4.955, 8.091, 5.401], [6.992, 8.323, 9.245], [6.531, 10.312, 6.881], [8.91, 1.35, 4.101], [0.08, 0.118, 8.624], [0.656, 0.162, 5.467], [8.146, 7.622, 3.578], [4.309, 8.128, 10.709], [2.692, 2.07, 4.923], [8.759, 0.448, 10.302], [1.913, 8.809, 8.098], [8.784, 8.255, 0.86], [3.583, 10.559, 6.236], [7.334, 5.063, 5.038], [1.91, 4.261, 6.035], [1.205, 8.839, 1.489], [2.482, 10.162, 10.285], [0.139, 7.984, 6.471], [6.034, 8.065, 2.136], [10.571, 5.17, 10.611], [1.141, 2.306, 7.417], [1.253, 0.347, 2.977], [6.221, 4.353, 7.625], [1.432, 5.949, 4.243], [3.293, 1.523, 1.334], [10.167, 2.427, 9.218], [9.924, 5.869, 5.506], [0.713, 5.372, 8.213], [3.525, 7.464, 2.618], [6.593, 10.177, 3.833], [10.762, 8.623, 3.767], [0.613, 0.99, 0.366], [8.932, 9.912, 7.961], [9.03, 4.372, 3.286], [10.04, 7.885, 9.555], [9.225, 2.628, 1.079], [6.647, 10.842, 1.293], [2.846, 6.639, 6.467], [5.911, 6.83, 7.526], [4.472, 4.291, 5.506], [8.158, 7.655, 6.671], [8.433, 5.693, 8.942], [4.358, 8.94, 8.271], [6.06, 6.32, 10.555], [1.787, 7.168, 10.259], [3.446, 4.136, 8.206]], "Sn": [[7.713, 9.343, 2.213], [2.664, 3.421, 1.194], [7.965, 6.957, 10.443], [9.99, 4.381, 1.49], [4.861, 8.81, 3.621], [4.704, 0.098, 7.962], [2.36, 5.319, 9.531], [0.071, 7.493, 0.366], [3.09, 2.689, 6.872], [3.291, 8.555, 6.506], [5.261, 1.207, 2.111], [7.623, 0.372, 5.399], [6.885, 1.159, 10.413], [8.815, 3.364, 5.034], [2.521, 0.115, 4.567], [0.918, 6.013, 6.27], [1.519, 7.602, 3.138], [4.712, 6.653, 1.159], [7.604, 5.722, 7.014], [1.604, 3.838, 4.143], [9.466, 7.809, 5.122], [9.953, 4.339, 8.833], [10.32, 10.691, 3.831], [4.489, 5.483, 7.105], [2.051, 10.699, 1.198], [7.559, 5.777, 3.093], [10.792, 9.092, 8.129], [1.275, 1.535, 9.333]]}}, "run_times": ["melt and quench on the learned potential PET-MAD-S 1.6, 6 runs (101 to 104 atoms): 5,962 to 11,098 s each on 4 vCPUs (AMD EPYC).", "r²SCAN+rVV10 relaxation in VASP, 6 runs (101 to 104 atoms): 336 to 3,031 s each on 16 vCPUs (AMD EPYC, Intel Xeon).", "r²SCAN response to a field in VASP, 4 runs (101 to 104 atoms): 1,099 to 1,752 s each on 16 vCPUs (AMD EPYC, Intel Xeon).", "r²SCAN+rVV10 force constants in VASP, 4 runs (101 to 104 atoms): 688 to 1,071 s each on 16 vCPUs (AMD EPYC, Intel Xeon).", "r²SCAN+rVV10 elastic constants in VASP, 6 runs (101 to 104 atoms): 899 to 1,753 s each on 16 vCPUs (AMD EPYC, Intel Xeon).", "HSE06 levels in VASP, 4 runs (101 to 104 atoms): 199 to 370 s each on 16 vCPUs (AMD EPYC, Intel Xeon).", "r²SCAN optical spectrum in VASP, 4 runs (101 to 104 atoms): 1,218 to 3,673 s each on 16 vCPUs (AMD EPYC, Intel Xeon).", "r²SCAN response to a field in VASP (again, by damped steps, as the Born charges had missed their sum rule) (104 atoms): 4,516 s on 16 vCPUs (AMD EPYC)."]}